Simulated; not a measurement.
{"material": "amorphous SiO₂/largely crystalline HfO₂ with an oxide layer of 75% Na and 25% Li", "family": "dipole layers between amorphous silica and largely crystalline hafnia", "design": {"dopant": "Li", "codopant": "Na", "share": 75}, "added_cations_1e14_per_cm2": {"Li": 1.81, "Na": 5.44}, "method": "Learned potentials made this structure. NEP89 quenched the two films, and PET-MAD relaxed them, and then, with every mass set to 25 u, melted the middle of the stack at 5000 K, held it at 3200 K for 4.5 ps, cooled it to 1400 K in 9 ps and then to 100 K, and relaxed it. r²SCAN at 500 eV (PAW, Γ point, dipole correction) then relaxed it for up to 12 steps, towards 0.12 eV/Å. Atoms tagged 0 stayed where the potentials put them, and those tagged 2 moved as one body. The undoped stacks' and crystalline oxides' values were calculated beforehand in the DFT code, with the same PAW files. A threshold shift is the vacuum step of a blank, which is the same stack with a layer of HfO₂, less this stack's.", "check_against_measurements": "This method missed its check: for six elements, differences between mean shifts were 0.32 V off, where 0.25 was allowed and predicting no change gives 0.44. That supports a large change's direction, and not its size. The other quantities are unchecked. No measured shift was compared for Li. No measured shift was compared for Na.", "limits": "There is no silicon channel, gate metal or fixed charge, and the layer was put at the interface by hand. The potentials have no explicit long-range electrostatics. PET-MAD's energies favour large dipoles more than r²SCAN's do, so it probably exaggerates differences between layers. The slab's free faces can set its gap. The melt's height is fixed by an assumed volume for each oxide, which the added thickness mostly repeats.", "note": "This is one small glass. Its step scatters from glass to glass by 0.6 to 1.2 V, depending on the layer, so only the mean of many is a prediction. A state's shares are as the DFT code divides it among the atoms, and another division would give other shares.", "zero_of_the_shifts": "The blank only adds HfO₂ to HfO₂, which should shift nothing, yet its vacuum step lies 0.26 ± 0.05 V from that of the stack with no layer, for an unknown cause. So the zero of these shifts is unsure by about that much, and those from the blank were mostly more negative than the measured ones.", "threshold_shift_of_all_cells_V": {"mean": -1.454, "standard_error": 0.088, "cells": 125, "mean_from_the_stack_with_no_layer": -1.189}, "r2SCAN": {"vacuum_step_hafnia_less_silica_eV": -0.726, "slab_gap_eV": 4.468, "highest_filled_state_shares": {"O": 0.93, "Si": 0.0, "Hf": 0.04, "Na": 0.01, "Li": 0.01}, "lowest_empty_state_shares": {"O": 0.61, "Si": 0.15, "Hf": 0.13, "Na": 0.1, "Li": 0.02}, "threshold_shift_V": -0.845, "largest_force_left_eV_per_angstrom": 0.095, "dopants": {"Li": {"effective_coordination_number": 3.72, "oxygen_bond_angstrom": 2.065, "share_of_its_oxygens_on_Si": 0.75, "share_of_its_oxygens_on_Hf": 0.5}, "Na": {"effective_coordination_number": 4.17, "oxygen_bond_angstrom": 2.413, "share_of_its_oxygens_on_Si": 0.41, "share_of_its_oxygens_on_Hf": 0.64}}, "Si_O_Si_bridges": 43, "oxygens_on_one_Si": 10, "O_O_bonds": 0}, "structure_from_the_learned_potentials": {"cell_angstrom": [10.5, 10.5, 28.0], "elements": "O Si Si O O Si Si O O Si O O O O O O Si Si O O O O O Si O O O O O Si O O Si Si Si O O O O O Si O Si O O Si O Si O O O O O O Si Si Si O Si O Si O O O O O Si Si Si O O O O O O O Hf O O Hf Hf O Hf O Hf O O Hf O O O Hf O O Hf O Hf O O Hf O O O O Hf O O O Hf Hf O O O Hf O Hf O Hf O O O Hf O Hf O Hf O O O Hf O O Hf O O Hf O Hf O O O Hf O O O O Na O Li Na Na Na Na Na Li O", "tags": "011101101001001000001100111100000101100011010011010001100011010011011000122121121211212112122221111211222212211222212111211221121211122122112122111111111111", "positions_angstrom": [[3.617, 1.126, 7.398], [0.218, 0.945, 12.726], [7.957, 0.985, 11.777], [7.977, 1.098, 10.162], [2.63, 7.328, 5.571], [7.042, 5.701, 11.708], [2.959, 1.348, 11.445], [6.095, 4.151, 5.808], [7.441, 6.802, 12.813], [1.507, 3.139, 6.194], [9.418, 0.23, 6.025], [2.059, 8.425, 10.028], [2.141, 4.634, 5.955], [0.182, 6.115, 6.017], [5.966, 2.904, 10.189], [10.441, 2.784, 5.862], [6.279, 2.517, 5.999], [1.749, 6.162, 6.347], [7.219, 9.412, 6.877], [8.988, 1.961, 7.948], [3.054, 10.246, 11.812], [9.318, 1.726, 12.377], [2.459, 2.173, 5.297], [8.832, 9.543, 6.978], [6.199, 4.377, 12.293], [4.47, 8.262, 11.132], [9.216, 7.941, 10.846], [2.223, 7.601, 12.455], [9.32, 8.074, 6.582], [2.61, 7.685, 8.667], [4.846, 8.746, 6.338], [6.202, 2.205, 7.598], [6.778, 5.261, 6.799], [0.165, 0.623, 15.673], [9.443, 6.507, 6.953], [0.094, 1.018, 10.052], [6.71, 1.809, 12.421], [1.699, 2.822, 7.789], [9.465, 6.393, 8.585], [7.808, 2.2, 5.547], [1.011, 6.341, 12.403], [6.026, 6.281, 10.586], [3.26, 8.761, 6.115], [0.445, 6.047, 10.866], [5.09, 1.649, 5.282], [9.194, 1.832, 6.323], [2.92, 1.596, 9.873], [2.931, 8.665, 11.413], [9.324, 9.931, 8.476], [8.428, 5.351, 10.858], [3.969, 6.852, 8.981], [2.619, 8.9, 7.592], [6.53, 4.688, 8.299], [0.086, 9.861, 12.539], [5.722, 2.889, 11.768], [3.077, 2.262, 8.425], [6.088, 8.315, 7.244], [6.265, 6.781, 6.754], [9.471, 6.49, 10.228], [1.566, 1.768, 12.163], [3.602, 1.123, 5.767], [4.186, 2.28, 12.079], [8.343, 5.433, 6.454], [1.749, 6.509, 7.955], [7.792, 9.966, 12.206], [10.488, 7.172, 13.416], [5.746, 3.326, 8.676], [9.284, 0.934, 9.185], [5.168, 7.432, 9.924], [5.972, 8.356, 8.877], [3.092, 10.142, 5.264], [4.138, 3.494, 8.525], [6.773, 0.744, 16.942], [0.212, 7.824, 20.712], [0.26, 9.576, 22.667], [9.242, 1.064, 16.361], [1.626, 9.574, 21.192], [4.372, 9.653, 18.401], [0.453, 1.434, 14.314], [6.875, 2.567, 21.21], [0.053, 7.837, 18.62], [5.464, 0.822, 20.722], [7.925, 2.566, 17.291], [1.128, 7.703, 16.898], [9.467, 4.318, 22.302], [6.503, 3.954, 16.911], [8.319, 9.571, 22.732], [10.306, 4.403, 18.483], [9.391, 6.217, 18.475], [7.986, 4.317, 20.924], [2.968, 9.288, 14.91], [6.875, 6.068, 21.21], [3.062, 9.572, 22.726], [8.321, 6.071, 22.732], [1.626, 2.573, 21.189], [6.815, 9.58, 19.146], [5.56, 7.96, 18.559], [4.088, 7.236, 17.44], [9.324, 2.448, 18.772], [6.878, 9.569, 21.206], [0.167, 9.56, 15.433], [1.209, 4.416, 17.052], [5.505, 2.567, 22.683], [5.46, 4.317, 20.724], [1.625, 6.074, 21.192], [2.741, 7.824, 20.908], [1.384, 2.488, 19.019], [7.99, 7.819, 20.919], [9.465, 7.82, 22.302], [2.608, 2.859, 17.222], [6.304, 6.007, 19.004], [5.461, 7.813, 20.723], [8.32, 2.567, 22.736], [9.467, 0.821, 22.301], [5.506, 6.066, 22.683], [5.532, 0.671, 18.622], [0.21, 4.322, 20.711], [7.978, 9.61, 16.601], [9.418, 9.491, 18.054], [8.171, 8.962, 14.762], [0.262, 2.573, 22.668], [2.491, 6.134, 17.205], [6.703, 2.55, 19.074], [4.208, 4.321, 22.304], [5.505, 9.57, 22.673], [1.498, 8.105, 14.824], [9.157, 4.046, 16.8], [2.744, 0.822, 20.906], [6.744, 8.086, 16.928], [4.208, 7.82, 22.304], [4.278, 2.14, 18.081], [2.538, 6.369, 15.195], [0.108, 0.824, 18.653], [2.74, 4.326, 20.908], [0.261, 6.071, 22.669], [8.76, 8.415, 12.926], [0.214, 0.827, 20.71], [4.21, 0.82, 22.303], [1.253, 9.628, 19.108], [2.876, 3.0, 15.342], [7.992, 0.82, 20.916], [5.454, 4.185, 18.544], [3.063, 2.572, 22.719], [3.063, 6.074, 22.724], [1.258, 1.053, 16.85], [1.448, 4.939, 12.978], [0.308, 3.918, 14.925], [1.427, 6.166, 19.051], [2.792, 4.606, 14.272], [4.801, 7.912, 15.316], [2.602, 9.568, 17.262], [0.308, 3.468, 11.018], [7.737, 5.929, 16.916], [3.261, 1.013, 14.402], [0.003, 9.488, 10.418], [3.642, 4.569, 17.854]]}, "structure_after_r2SCAN": {"cell_angstrom": [10.5, 10.5, 28.0], "elements": "O Si Si O O Si Si O O Si O O O O O O Si Si O O O O O Si O O O O O Si O O Si Si Si O O O O O Si O Si O O Si O Si O O O O O O Si Si Si O Si O Si O O O O O Si Si Si O O O O O O O Hf O O Hf Hf O Hf O Hf O O Hf O O O Hf O O Hf O Hf O O Hf O O O O Hf O O O Hf Hf O O O Hf O Hf O Hf O O O Hf O Hf O Hf O O O Hf O O Hf O O Hf O Hf O O O Hf O O O O Na O Li Na Na Na Na Na Li O", "tags": "011101101001001000001100111100000101100011010011010001100011010011011000122121121211212112122221111211222212211222212111211221121211122122112122111111111111", "positions_angstrom": [[3.617, 1.126, 7.398], [0.264, 0.863, 12.664], [7.992, 0.88, 11.834], [7.999, 0.97, 10.21], [2.63, 7.328, 5.571], [7.088, 5.689, 11.714], [2.986, 1.344, 11.454], [6.095, 4.151, 5.808], [7.5, 6.771, 12.833], [1.507, 3.139, 6.194], [9.418, 0.23, 6.025], [2.084, 8.451, 10.021], [2.141, 4.634, 5.955], [0.182, 6.115, 6.017], [6.029, 2.883, 10.171], [10.441, 2.784, 5.862], [6.279, 2.517, 5.999], [1.749, 6.162, 6.347], [7.219, 9.412, 6.877], [8.988, 1.961, 7.948], [3.108, 10.233, 11.836], [9.352, 1.651, 12.387], [2.459, 2.173, 5.297], [8.832, 9.543, 6.978], [6.262, 4.342, 12.284], [4.523, 8.294, 11.098], [9.305, 7.886, 10.825], [2.345, 7.451, 12.336], [9.32, 8.074, 6.582], [2.61, 7.685, 8.667], [4.846, 8.746, 6.338], [6.202, 2.205, 7.598], [6.778, 5.261, 6.799], [0.666, 0.185, 15.502], [9.443, 6.507, 6.953], [0.114, 1.074, 9.991], [6.723, 1.737, 12.414], [1.699, 2.822, 7.789], [9.465, 6.393, 8.585], [7.808, 2.2, 5.547], [1.122, 6.14, 12.252], [6.044, 6.272, 10.603], [3.26, 8.761, 6.115], [0.504, 5.929, 10.734], [5.09, 1.649, 5.282], [9.194, 1.832, 6.323], [2.938, 1.579, 9.87], [2.983, 8.654, 11.393], [9.324, 9.931, 8.476], [8.449, 5.325, 10.844], [3.969, 6.852, 8.981], [2.619, 8.9, 7.592], [6.53, 4.688, 8.299], [0.136, 9.798, 12.342], [5.781, 2.858, 11.752], [3.077, 2.262, 8.425], [6.088, 8.315, 7.244], [6.265, 6.781, 6.754], [9.511, 6.433, 10.21], [1.567, 1.743, 12.11], [3.602, 1.123, 5.767], [4.228, 2.285, 12.032], [8.343, 5.433, 6.454], [1.749, 6.509, 7.955], [7.857, 9.889, 12.373], [10.649, 6.92, 13.302], [5.746, 3.326, 8.676], [9.276, 0.926, 9.187], [5.19, 7.413, 9.918], [5.972, 8.356, 8.877], [3.092, 10.142, 5.264], [4.138, 3.494, 8.525], [7.25, 0.298, 16.761], [0.769, 7.299, 20.477], [0.818, 9.05, 22.432], [9.854, 0.436, 16.473], [2.184, 9.048, 20.957], [4.88, 9.129, 18.28], [0.514, 1.206, 14.268], [7.432, 2.042, 20.976], [0.646, 7.285, 18.396], [6.021, 0.296, 20.487], [8.471, 2.046, 17.154], [1.68, 7.216, 16.643], [10.024, 3.793, 22.068], [7.063, 3.43, 16.723], [8.876, 9.046, 22.497], [10.902, 3.848, 18.265], [9.984, 5.665, 18.26], [8.544, 3.792, 20.689], [3.672, 8.699, 14.692], [7.432, 5.543, 20.975], [3.619, 9.046, 22.491], [8.878, 5.546, 22.497], [2.183, 2.047, 20.954], [7.375, 9.066, 18.834], [6.043, 7.411, 18.327], [4.581, 6.752, 17.196], [9.865, 1.967, 18.643], [7.436, 9.044, 20.971], [0.906, 9.209, 15.018], [1.754, 3.881, 16.757], [6.062, 2.042, 22.448], [6.017, 3.791, 20.489], [2.182, 5.548, 20.957], [3.298, 7.299, 20.673], [1.931, 1.993, 18.769], [8.547, 7.294, 20.684], [10.022, 7.295, 22.067], [3.152, 2.348, 16.878], [6.815, 5.481, 18.78], [6.018, 7.287, 20.488], [8.877, 2.042, 22.501], [10.024, 0.295, 22.066], [6.063, 5.54, 22.448], [5.991, 0.183, 18.419], [0.767, 3.797, 20.476], [8.382, 9.102, 16.712], [9.963, 8.864, 17.938], [8.718, 8.726, 14.815], [0.82, 2.048, 22.433], [3.028, 5.606, 16.919], [7.221, 2.029, 18.869], [4.766, 3.796, 22.069], [6.062, 9.044, 22.438], [2.119, 7.637, 14.614], [9.715, 3.49, 16.605], [3.301, 0.296, 20.671], [7.223, 7.484, 16.708], [4.766, 7.295, 22.069], [4.781, 1.644, 17.854], [3.058, 5.822, 14.917], [0.679, 0.326, 18.414], [3.297, 3.8, 20.673], [0.818, 5.546, 22.434], [8.993, 8.325, 12.919], [0.772, 0.302, 20.475], [4.767, 0.295, 22.068], [1.82, 9.13, 18.866], [3.464, 2.392, 15.008], [8.549, 0.294, 20.681], [5.967, 3.663, 18.306], [3.62, 2.047, 22.484], [3.62, 5.549, 22.488], [1.838, 0.58, 16.601], [1.66, 4.736, 12.728], [0.59, 3.61, 14.727], [2.024, 5.616, 18.803], [3.14, 4.102, 13.923], [5.504, 7.241, 14.978], [3.186, 9.043, 17.023], [0.405, 3.334, 10.806], [8.297, 5.395, 16.741], [4.317, 0.396, 14.185], [0.046, 9.456, 10.367], [4.223, 4.06, 17.479]]}, "run_times": ["melt and quench of 2 cells with the learned potential PET-MAD, 64 runs (156 atoms): 2,071 to 7,393 s each on 4 vCPUs (AMD EPYC, Intel Xeon).", "r²SCAN relaxation, 126 runs (156 atoms): 105 to 1,042 s each on 16 vCPUs (AMD EPYC, Intel Xeon).", "HSE06 single point, 4 runs (156 atoms): 309 to 415 s each on 16 vCPUs (AMD EPYC)."]}